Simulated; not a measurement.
{"formula": "C2H8N5O3P", "space_group": "P2_1/c", "property": "Bader charges", "method": {"name": "r²SCAN+rVV10, with Bader's analysis of the density", "program": "our DFT code", "known_error": "In our tests on over 100 crystals, our DFT code's and VASP's mean charges of an element differed by 0.01 e in the median, and by about 0.3 e at most, in perchlorates, where our DFT code's match a calculation with all the electrons."}, "notes": ["Sites are numbered by element in the order of the structure's list, and are given only where an element's atoms differ by 0.05 e or more.", "A Bader charge is not an oxidation state: in a salt it's usually smaller, and in an alloy it also counts how the atoms share the space.", "Our own script averages the atoms' charges, and gives any maximum of the density on a bond between two like atoms of a non-metal or metalloid to those atoms.", "The remaining notes are on the crystal's structure and ground state.", "In a crystal of molecules, the gap in r²SCAN+rVV10 was typically 35 to 45% narrower than by G₀W₀ in our tests."], "values": {"mean_charges_e": {"C": 1.72, "H": 0.4, "P": 3.66, "O": -1.52, "N": -1.15}, "charges_of_unlike_sites_e": {"C1": 1.77, "C2": 1.67, "H1": 0.53, "H2": 0.56, "H3": 0.56, "H4": 0.5, "H5": 0.49, "H6": 0.49, "H7": -0.58, "H8": 0.67, "O1": -1.54, "O2": -1.48, "O3": -1.54, "N1": -0.93, "N2": -0.82, "N3": -1.35, "N4": -1.36, "N5": -1.31}, "mean_basin_volumes_Å3": {"C": 4.7, "H": 3.4, "P": 3.8, "O": 18.1, "N": 15.4}}, "structure": {"cell": {"a": 8.012, "b": 11.395, "c": 7.605, "beta": 94.99}, "sites": [["C", "4e", 0.0294, 0.0961, 0.2882], ["C", "4e", 0.1653, 0.5079, 0.3842], ["H", "4e", 0.1081, 0.2645, 0.3389], ["H", "4e", 0.1309, 0.569, 0.8783], ["H", "4e", 0.1486, 0.6961, 0.3799], ["H", "4e", 0.22, 0.1529, 0.4596], ["H", "4e", 0.3595, 0.0817, 0.9995], ["H", "4e", 0.3606, 0.5668, 0.5465], ["H", "4e", 0.4518, 0.6089, 0.1886], ["H", "4e", 0.4621, 0.1537, 0.7095], ["P", "4e", 0.4328, 0.6837, 0.0417], ["O", "4e", 0.2545, 0.6817, 0.9603], ["O", "4e", 0.443, 0.1246, 0.5831], ["O", "4e", 0.4979, 0.6955, 0.5973], ["N", "4e", 0.0378, 0.5193, 0.8117], ["N", "4e", 0.0832, 0.0768, 0.7979], ["N", "4e", 0.1001, 0.6159, 0.3353], ["N", "4e", 0.1255, 0.1772, 0.3695], ["N", "4e", 0.293, 0.0063, 0.0097]], "relaxed_in": "r²SCAN+rVV10", "starting_structure": "a measured one from the Crystallography Open Database"}, "ground_state": {"method": "r²SCAN+rVV10", "program": "our DFT code", "energy_above_hull_meV_per_atom": 131, "magnetic_order": "none"}, "run_times": {"this_property": ["Our DFT code, r²SCAN+rVV10 single point with Bader charges (76 atoms, 60 k-points): 40 s on 16 vCPUs (Intel Xeon)."]}}